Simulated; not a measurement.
{"formula": "Na2Ti3O7", "space_group": "P2_1/m", "property": "relaxed structure and ground state", "method": {"name": "AM05", "program": "VASP 6.6.1", "in_general": "The crystal is relaxed with density functional theory in VASP, a plane-wave PAW code, using AM05, a GGA functional, with spin. DFT starts from a learned potential's guess (PET-MAD or PET-OMat) where that lies near the starting structure, and from the starting structure too where the guess goes far. A few collinear magnetic orders are tried wherever a moment survives, and the relaxation keeps the starting symmetry unless such an order lowers it. All this is at 0 K, for perfectly ordered crystals, without zero-point energy, spin–orbit coupling, a Hubbard U or long-range dispersion forces. VASP gives the energies, forces and stresses, and our own optimiser moves the atoms and the cell, with the stress corrected for the finite cutoff."}, "structure": {"cell": {"a": 8.59, "b": 3.788, "c": 9.131, "beta": 101.69}, "sites": [["Na", "2e", -0.0009, 0.25, 0.1588], ["Na", "2e", 0.1807, 0.25, 0.5861], ["Ti", "2e", 0.5308, 0.25, 0.2794], ["Ti", "2e", 0.6454, 0.25, 0.9844], ["Ti", "2e", 0.7468, 0.25, 0.6761], ["O", "2e", 0.3051, 0.25, 0.3172], ["O", "2e", 0.4152, 0.25, 0.0434], ["O", "2e", 0.5145, 0.25, 0.7539], ["O", "2e", 0.648, 0.25, 0.4621], ["O", "2e", 0.7172, 0.25, 0.1868], ["O", "2e", 0.8225, 0.25, 0.9079], ["O", "2e", 0.9407, 0.25, 0.6523]], "relaxed_in": "AM05", "starting_structure": "a measured one from the Crystallography Open Database", "before_relaxation": {"space_group": "P2_1/m", "cell": {"a": 8.571, "b": 3.804, "c": 9.135, "beta": 101.57}, "sites": [["Na", "2e", 0.008, 0.25, 0.154], ["Na", "2e", 0.182, 0.25, 0.595], ["Ti", "2e", 0.5278, 0.25, 0.2806], ["Ti", "2e", 0.642, 0.25, 0.9811], ["Ti", "2e", 0.7467, 0.25, 0.673], ["O", "2e", 0.291, 0.25, 0.313], ["O", "2e", 0.405, 0.25, 0.031], ["O", "2e", 0.497, 0.25, 0.745], ["O", "2e", 0.64, 0.25, 0.473], ["O", "2e", 0.721, 0.25, 0.195], ["O", "2e", 0.814, 0.25, 0.885], ["O", "2e", 0.938, 0.25, 0.645]]}}, "values": {"volume_Å3_per_atom": 12.12, "density_g_per_cm3": 3.44, "band_gap_eV": 3.14, "least_direct_gap_eV": 3.16, "magnetic_order": "none"}, "measured": ["Measured at an unlisted temperature: a = 8.571 Å, b = 3.804 Å, c = 9.135 Å and β = 101.57° (Andersson and Wadsley, Acta Crystallographica 14, 1245, 1961; COD 2310331). The relaxed volume is 0.3% smaller. In the measured cell, the relaxed fractional coordinates put every atom within 0.21 Å of its measured place."], "notes_on_the_results": {"notes": ["Relaxed Na₂Ti₃O₇: space group P2_1/m, 24 atoms in the primitive cell, 12.12 Å³ per atom, 3.44 g/cm³", "Neighbours: Na1 has 7 O at 2.48 to 2.73 Å. Na2 has 9 O (3 at 2.26 to 2.49 and 6 at 2.81 to 2.96 Å). Ti1 and Ti2 have 6 O at 1.77 to 2.18 Å [TiO₆ octahedron, uneven bonds, angles 78 to 105°]. Ti3 has 6 O (1 at 1.72 and 5 at 1.95 to 2.25 Å) [TiO₆ octahedron, uneven bonds, angles 77 to 104°]. O1 has 3 Ti (2 at 1.95 and 1 at 2.04 Å) and 2 Na at 2.73 and 2.87 Å. O2 and O3 have 4 Ti at 1.94 to 2.25 Å. O4 has 2 Ti at 1.77 and 1.97 Å (171° apart) and 2 Na at 2.49 Å. O5 has 2 Ti at 1.83 and 1.96 Å (107° apart) and 3 Na (1 at 2.49 and 2 at 2.81 Å). O6 has 2 Ti at 1.80 and 2.08 Å (106° apart) and 3 Na (1 at 2.48 and 2 at 2.59 Å). O7 has 1 Ti at 1.72 Å and 5 Na (1 at 2.26, 2 at 2.54 and 2 at 2.91 Å). The shortest Na–Ti distance is 3.05 Å, Ti–Ti 3.05 Å and Na–Na 3.47 Å.", "DFT ends in this structure both from the starting structure and from a learned potential's guess.", "Elemental O couldn't be calculated in AM05, so there is no formation energy.", "Magnetism: no moments survive from a start with parallel spins.", "Band gap (AM05): 3.14 eV, indirect, from Γ to the zone-boundary point k = (0, 0, 0.5). The least direct gap is 3.16 eV, at Γ. Here k is in the reciprocal axes of the conventional cell."]}, "run_times": {"this_calculation": ["The learned potential PET-MAD, first guess at the structure, which DFT may not use (24 atoms): 17 s on 4 vCPUs (Intel Xeon).", "VASP, AM05 single point, 3 runs (24 atoms): from 71 s (16 k-points, spin-polarised, light settings) to 2.4 min (72 k-points) on 32 vCPUs (AMD EPYC), summing to 4.8 min.", "The learned potential PET-OMat, finite-difference Hessian to precondition DFT's relaxation, 2 runs (24 atoms): 14 s each on 4 vCPUs (AMD EPYC).", "VASP, AM05 relaxation, 2 runs (24 atoms): 1.7 min (16 k-points, 3 steps) and 13 min (12 k-points, 9 steps) on 32 vCPUs (AMD EPYC).", "VASP, AM05 single point with band energies (24 atoms, 36 k-points, bands at 130 k-points): 5.3 min on 32 vCPUs (Intel Xeon).", "Together these used 13 vCPU-hours."]}}